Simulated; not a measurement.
{"formula": "C10H22N2O4Zn", "space_group": "C2/c", "property": "orbital make-up of the electronic states", "method": {"name": "r²SCAN+rVV10, with Löwdin's projections of the states", "program": "our DFT code", "known_error": "In our tests on 61 crystals, our DFT code and VASP agreed within 0.05 eV on a centre and 1 point on a share nine times in ten, but another choice of orbitals often changes a share by 10 to 60% of itself, and typically moves a centre by 0.1 eV, or by 0.3 for an early metal's d and 0.7 for a metal's p."}, "notes": ["Our DFT code projects the states on free atoms' orbitals, made orthogonal by Löwdin's method, and our own script averages over energy, so counts and shares are approximate.", "A shell's centre is the mean energy of the middle 80% of its filled states, over all its element's atoms, and its marks are the means around their 10% and 90% points. Its count includes its share of the bonds, so a formally empty shell has one too.", "What a shell has below the lowest energy that is counted, as in the 2s bands of N, O and F, is left out, so its count can be short.", "In our tests against measurement (in arXiv:1505.05245 and arXiv:2007.11150), r²SCAN put the d states of Zn and Cd 1.6 to 3.2 eV too high.", "Energies are from the valence-band top, and states are counted down to −12 eV, or −17 for Zn 3d. A shell may have gaps between its marks, so its centre is a mean and needn't be a level. Weight in a distant band can pull a mark far out, and the centre too.", "The shares of the highest filled and the lowest empty state are means over any states that are degenerate with them. Those within 0.3 eV can differ, since a flatter band nearby can outweigh that state.", "The rest of the states lies in shells that aren't named, such as most elements' outer s, or in no orbital, as between the atoms. Most metals' empty p shells aren't projected on, so their neighbours' counts and shares take in part of that weight.", "The remaining notes are on the crystal's structure and ground state.", "In a crystal of molecules, the gap in r²SCAN+rVV10 was typically 35 to 45% narrower than by G₀W₀ in our tests."], "values": {"filled_shells": {"N 2p": {"electrons_per_atom": 3.4, "centre_eV": -4.39, "lower_mark_eV": -8.6, "upper_mark_eV": -0.3}, "H 1s": {"electrons_per_atom": 0.7, "centre_eV": -4.89, "lower_mark_eV": -9.1, "upper_mark_eV": -2.6}, "Zn 3d": {"electrons_per_atom": 10.0, "centre_eV": -4.24, "lower_mark_eV": -5.6, "upper_mark_eV": -2.8}, "C 2p": {"electrons_per_atom": 2.8, "centre_eV": -4.86, "lower_mark_eV": -7.5, "upper_mark_eV": -2.9}, "O 2p": {"electrons_per_atom": 4.8, "centre_eV": -2.82, "lower_mark_eV": -6.6, "upper_mark_eV": -0.3}}, "shares_within_0.3_eV_of_the_valence_band_top_percent": {"O 2p": 62, "N 2p": 17, "Zn 3d": 7, "H 1s": 6, "C 2p": 5, "the rest": 3}, "shares_within_0.3_eV_of_the_conduction_band_bottom_percent": {"C 2p": 44, "O 2p": 26, "H 1s": 16, "the rest": 13}, "shares_of_the_highest_filled_state_percent": {"O 2p": 47, "N 2p": 27, "H 1s": 8, "C 2p": 7, "Zn 3d": 6, "the rest": 4}, "shares_of_the_lowest_empty_state_percent": {"C 2p": 45, "O 2p": 25, "H 1s": 16, "the rest": 14}}, "structure": {"cell": {"a": 14.805, "b": 7.161, "c": 11.991, "beta": 96.73}, "sites": [["N", "8f", 0.0908, 0.0364, 0.2175], ["H", "8f", -0.0032, 0.2063, 0.1215], ["H", "8f", 0.0751, 0.3329, 0.2148], ["H", "8f", 0.0757, 0.0119, 0.5439], ["H", "8f", 0.0849, 0.4233, 0.523], ["H", "8f", 0.1374, 0.0827, 0.3884], ["H", "8f", 0.1654, 0.1375, 0.6225], ["H", "8f", 0.17, 0.4092, 0.0538], ["H", "8f", 0.1787, 0.1046, 0.0955], ["H", "8f", 0.1913, 0.3995, 0.4663], ["H", "8f", 0.2036, 0.0734, 0.817], ["H", "8f", 0.2105, 0.1707, 0.2922], ["Zn", "4e", 0, 0.8224, 0.25], ["C", "8f", 0.0332, 0.2064, 0.2062], ["C", "8f", 0.1021, 0.3899, 0.8871], ["C", "8f", 0.1301, 0.0038, 0.6132], ["C", "8f", 0.1397, 0.5029, 0.9879], ["C", "8f", 0.165, 0.0563, 0.3096], ["O", "8f", 0.0343, 0.2826, 0.9004], ["O", "8f", 0.1347, 0.3999, 0.7962]], "relaxed_in": "r²SCAN+rVV10", "starting_structure": "a measured one from the Crystallography Open Database"}, "ground_state": {"method": "r²SCAN+rVV10", "program": "our DFT code", "energy_above_hull_meV_per_atom": 107, "magnetic_order": "none"}, "notes_on_the_results": {"notes": ["The remaining notes are on the crystal's structure and ground state.", "Its volume ends 8% smaller than in the measured structure from which it began. The calculation leaves out thermal and zero-point expansion."]}, "run_times": {"this_property": ["Our DFT code, r²SCAN+rVV10 single point with density of states (78 atoms, 48 k-points, 405-point k-mesh for the density of states): 4.5 min on 16 vCPUs (Intel Xeon)."]}}